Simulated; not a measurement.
{"formula": "Cs2KCuF6", "space_group": "Fm-3m", "property": "dielectric response", "method": {"name": "r²SCAN finite displacements for the vibrations and the Born charges, by forces and Berry phases, and HSE06 perturbation theory for the electronic permittivity, at 0 K, in its magnetic order and averaged over that order's domains", "program": "dft", "known_error": "In our tests of this method on magnetic insulators in which HSE06 gave a value, most of them with a U, the electronic permittivity was typically 5% from the measured one (12 crystals, whose mean errors reached 10%), and the static one typically 7% (15, many measured at room temperature, whose mean errors reached 21%)."}, "notes": ["Perturbation theory here doesn't take r²SCAN with spin, so the electronic permittivity is HSE06's, on the same structure.", "The indices and the reflectance, at normal incidence, hold well below the gap and above the vibrations, and the polarisability is by Clausius and Mossotti's relation.", "Tensors have x along a and y in the plane of a and b, and a Born tensor is that of the atom at its site's listed position, with a row for each direction of the field.", "The listed frequencies are harmonic, at Γ and transverse, with each degenerate set given once. Stability away from Γ wasn't calculated.", "The remaining notes are on the crystal's structure and ground state.", "r²SCAN can choose the wrong magnetic order, or give one to a crystal that really has none."], "caution": "The crystal's structure or ground state is in some doubt; see the notes after the results.", "values": {"static_permittivity": 6.29, "electronic_permittivity": 2.44, "ionic_permittivity": 3.85, "refractive_index": 1.56, "principal_refractive_indices": [1.562, 1.562, 1.562], "birefringence": 0.0, "reflectance_below_the_gap": 0.048, "electronic_polarisability_Å3_per_formula_unit": 13.9, "static_permittivity_tensor": [[6.29, 0, 0], [0, 6.29, 0], [0, 0, 6.29]], "electronic_permittivity_tensor": [[2.44, 0, 0], [0, 2.44, 0], [0, 0, 2.44]], "born_charges_e": [{"site": "Cs", "mean": 1.34}, {"site": "K", "mean": 1.39}, {"site": "Cu", "mean": 2.26}, {"site": "F", "mean": -1.06, "tensor": [[-1.55, 0, 0], [0, -0.81, 0], [0, 0, -0.81]]}], "infrared_active_frequencies_cm-1": [89, 163, 279, 465], "permittivity_that_each_adds": [2.1, 1.22, 0.11, 0.43], "other_optical_frequencies_cm-1": [69, 88, 189, 243, 381, 491], "highest_polar_longitudinal_frequency_cm-1": 509}, "structure": {"cell": {"a": 8.947}, "sites": [["Cs", "8c", 0.25, 0.25, 0.25], ["K", "4a", 0, 0, 0], ["Cu", "4b", 0.5, 0.5, 0.5], ["F", "24e", 0.2874, 0, 0]], "relaxed_in": "r²SCAN", "starting_structure": "a calculated one from the Materials Project"}, "ground_state": {"method": "r²SCAN", "program": "dft", "energy_above_hull_meV_per_atom": 0, "magnetic_order": "antiferromagnetic"}, "notes_on_the_results": {"notes": ["Of the 3.85 that the ions add to the mean permittivity, 2.10 comes from the vibration at 89 cm⁻¹ (kinetic energy 45% Cs, 29% F and 17% Cu), 1.22 from that at 163 cm⁻¹ (79% K and 18% F) and 0.43 from that at 465 cm⁻¹ (64% F and 35% Cu). The polar vibrations' mean frequency, weighted by what each adds and taken over inverse squares, is 111 cm⁻¹.", "The lowest optical vibration's kinetic energy is 100% Cs, and the highest one's 100% F.", "The structure's symmetry forbids piezoelectricity.", "For comparison, the crystal was relaxed again and calculated wholly in PBEsol, with a U of 7 eV on Cu. Its volume there is 1.0% smaller. Its gap on the k-mesh is then 2.09 eV. That gives a mean electronic permittivity of 2.73 and a static one of 7.51, with the lowest vibration at 64 cm⁻¹. That relaxation, and any run in PBEsol with phonons or Berry phases, count in this record's times, but not in its values.", "The remaining notes are on the crystal's structure and ground state.", "Without a U, the gap in r²SCAN of a compound with moments on an open d shell can be several times too narrow."]}, "run_times": {"this_property": ["r²SCAN finite-difference Γ-point phonons with their ground state (20 atoms, 49 k-points, spin-polarised): 83 s on 16 vCPUs (AMD EPYC).", "r²SCAN single point with Berry-phase polarisation, 9 runs (20 atoms, 5×5×5 k-mesh, spin-polarised): 11 to 43 s each on 16 vCPUs (AMD EPYC), summing to 4.1 min.", "HSE06 single point (20 atoms, 16 k-points, spin-polarised): 30 s on 16 vCPUs (AMD EPYC).", "HSE06 DFPT permittivity and Born charges with their ground state (20 atoms, 16 k-points, further k-points of its own for the field's response, spin-polarised): 2.3 min on 32 vCPUs (AMD EPYC).", "PBEsol+U single point, 2 runs (20 atoms, spin-polarised): 13 s (32 k-points) and 20 s (108 k-points) on 4 vCPUs (AMD EPYC).", "PBEsol+U relaxation (20 atoms, 32 k-points, spin-polarised, 5 steps): 10 s on 16 vCPUs (AMD EPYC).", "PBEsol+U single point with band energies, 2 runs (20 atoms, 108 k-points, spin-polarised): 14 s (bands at 38 k-points) and 15 s (bands at 41 k-points) on 16 vCPUs (AMD EPYC).", "PBEsol+U DFPT Γ-point phonons, permittivity and Born charges with their ground state (20 atoms, 49 k-points, further k-points of its own for the field's response, spin-polarised): 77 s on 16 vCPUs (AMD EPYC).", "Together these used 3.4 vCPU-hours."]}}